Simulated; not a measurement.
{"formula": "Sr2Pt3", "space_group": "Cmce", "property": "electric field gradients and quadrupole couplings", "method": {"name": "r²SCAN", "program": "dft", "known_error": "These runs use's own PAW data, which differ from the ground state's."}, "notes": ["The gradients are for atoms at rest. Vzz is the tensor's principal value of largest size. A coupling is the size of eQVzz/h, for the isotope's tabulated quadrupole moment Q (Stone, IAEA, INDC(NDS)-0833, 2021). A site's number counts its element's sites in the structure's order.", "Spin–orbit coupling is left out, which can move the gradients at and beside Pt. In our tests it moved some heavy elements' by next to nothing, and Bi's in Bi₂Se₃ by over half."], "caution": "Some of these results are doubtful; see the notes after them.", "values": {"sites": {"Sr": {"Vzz_1e21_V_per_m2": -4.59, "asymmetry": 0.36, "isotope": "87Sr", "quadrupole_coupling_size_MHz": 33.9, "highest_NQR_line_MHz": 5.58}, "Pt1": {"Vzz_1e21_V_per_m2": -29.0, "asymmetry": 0.32, "Vzz_axis": "at 31° to its shortest bond (to Pt)"}, "Pt2": {"Vzz_1e21_V_per_m2": -31.6, "asymmetry": 0.37, "Vzz_axis": "at 35° to its shortest bond (to Pt)"}}}, "structure": {"cell": {"a": 5.48, "b": 10.117, "c": 8.363}, "sites": [["Sr", "8f", 0, 0.1566, 0.4067], ["Pt", "4a", 0, 0, 0], ["Pt", "8e", 0.25, 0.4074, 0.25]], "relaxed_in": "r²SCAN", "starting_structure": "a calculated one from the Open Quantum Materials Database"}, "ground_state": {"method": "r²SCAN", "program": "dft", "energy_above_hull_meV_per_atom": 0, "magnetic_order": "none"}, "notes_on_the_results": {"notes": ["By Löwdin's projections in the DFT code, Pt1's d orbitals hold 9.08 electrons, and dxy + dx²−y² − (dxz + dyz)/2 − dz² is +0.21, with z along the axis of Vzz; Pt2's d orbitals hold 9.08 electrons, and dxy + dx²−y² − (dxz + dyz)/2 − dz² is +0.19, with z along the axis of Vzz. These counts move charge from anions to cations, so they compare only between sites with like neighbours, and to about 0.03 electron. A positive imbalance makes Vzz more positive, but uneven p orbitals, which aren't counted, often outweigh it.", "The gradient at Pt1 and Pt2 is what is left of large parts that cancel.", "At Sr, a coarser mesh of k-points may change the gradient by up to a quarter, or by 0.04 × 10²¹ V/m² where it is small.", "We haven't compared a gradient at Pt1 and Pt2 with measurement, so the known error doesn't cover it."]}, "run_times": {"this_property": ["r²SCAN single point with electric field gradients (10 atoms, 1,680 k-points): 2.0 min on 4 vCPUs (Intel Xeon).", "r²SCAN single point with electric field gradients on a coarser k-mesh as a check (10 atoms, 1,008 k-points): 2.6 min on 4 vCPUs (Intel Xeon).", "r²SCAN single point (10 atoms, 400 k-points): 39 s on 4 vCPUs (AMD EPYC).", "Together these used 21 vCPU-minutes."]}}